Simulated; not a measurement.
{"formula": "GdCu3(OH)6Cl3", "space_group": "P-3m1", "property": "Bader charges", "method": {"name": "r²SCAN+U (U = 3 eV on Cu), with Bader's analysis of the density", "program": "our DFT code", "known_error": "In our tests on over 100 crystals, our DFT code's and VASP's mean charges of an element differed by 0.01 e in the median, and by about 0.3 e at most, in perchlorates, where our DFT code's match a calculation with all the electrons."}, "notes": ["A Bader charge is not an oxidation state: in a salt it's usually smaller, and in an alloy it also counts how the atoms share the space.", "Our own script averages the atoms' charges, and gives any maximum of the density on a bond between two like atoms of a non-metal or metalloid to those atoms.", "The remaining notes are on the crystal's structure and ground state.", "In our tests on ten oxides and oxychlorides of divalent Cu, the gap in r²SCAN with a U missed measured ones by 0.4 eV on average, and was from 1.0 too narrow to 0.4 too wide.", "r²SCAN+U can choose the wrong magnetic order, or give one to a crystal that really has none."], "caution": "The crystal's structure or ground state is in some doubt; see the notes after the results.", "structure": {"cell": {"a": 6.814, "c": 5.601}, "sites": [["Gd", "1a", 0, 0, 0], ["Cu", "3e", 0.5, 0, 0], ["O", "6i", 0.193, 0.807, 0.1326], ["H", "6i", 0.2085, 0.7915, 0.3036], ["Cl", "1b", 0, 0, 0.5], ["Cl", "2d", "1/3", "2/3", 0.6332]], "relaxed_in": "r²SCAN+U (U = 3 eV on Cu)", "starting_structure": "a calculated one from the Open Quantum Materials Database"}, "values": {"mean_charges_e": {"Gd": 2.26, "Cu": 1.24, "O": -1.23, "H": 0.61, "Cl": -0.75}, "mean_basin_volumes_Å3": {"Gd": 14.5, "Cu": 10.2, "O": 12.9, "H": 2.2, "Cl": 29.9}}, "ground_state": {"method": "r²SCAN+U", "program": "our DFT code", "energy_above_hull_meV_per_atom": 0, "magnetic_order": "antiferromagnetic", "kind_of_order_is_decided_in_this_method": false}, "notes_on_the_results": {"notes": ["The remaining notes are on the crystal's structure and ground state.", "The magnetic order is undecided, since the lowest states are too close to rank with confidence.", "In its magnetic order, a distortion shifts atoms by up to 0.03 Å, which is averaged out in the structure that is given."]}, "run_times": {"this_property": ["Our DFT code, r²SCAN+U single point with Bader charges (38 atoms, 144 k-points, spin-polarised): 57 s on 16 vCPUs (AMD EPYC)."]}}